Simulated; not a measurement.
{"title": "Selective deposition: H₂ [hydrogen] on what Mo(PhEt)₂ [bis(ethylbenzene)molybdenum] leaves on amorphous Si₃N₄ with 4.3 NH₂ and 4.3 NH per nm²", "notation": "A star marks what is bound to the surface. ·H marks a molecule or ligand that has taken up a hydrogen. PhEt is ethylbenzene. Where an atom is called the face's, it may be the fragment's.", "series": [{"series": "Selective deposition: H₂ [hydrogen] on what Mo(PhEt)₂ [bis(ethylbenzene)molybdenum] leaves on each surface", "what_changes": "the surface"}, {"series": "Selective deposition: H₂ [hydrogen] on what each precursor leaves on amorphous Si₃N₄ with 4.3 NH₂ and 4.3 NH per nm²", "what_changes": "the precursor"}, {"series": "Selective deposition: each co-reactant on what Mo(PhEt)₂ [bis(ethylbenzene)molybdenum] leaves on amorphous Si₃N₄ with 4.3 NH₂ and 4.3 NH per nm²", "what_changes": "the co-reactant"}], "method": {"slab": "The slab was cut from a glass that learned NEP potentials quenched from the melt, and that r²SCAN+rVV10 relaxed to zero stress. Its lower part is held, and the cut bonds there are capped with H. The learned PET-MAD-S 1.6 annealed both the glass and the slab's top, and r²SCAN+rVV10 then chose among several forms. It carries the product of the fastest first reaction that was found, Mo(PhEt)₂ → Mo(PhEt)* + PhEt. For this record DFT relaxed all but the 39 held atoms of the slab's 124 (MoSi₃₁C₈H₃₈N₄₆), in a periodic cell of 10.73 by 10.87 Å at 87° (1.16 nm²) that is 27.5 Å high.", "dft": "Plane-wave PAW DFT, with a cutoff of 510 eV (around which the plane waves fade out), the Γ point alone, Gaussian smearing of 0.01 eV and a dipole correction. Each gas is one molecule in a box, at the same cutoff. Structures were converged on r²SCAN+rVV10's own forces, to 0.03 eV/Å unless a doubt says otherwise, by our optimiser, in which a learned potential only chooses the next point. Each energy is then a single point with a search for lower electronic states, magnetic ones included. The values in HSE06-D3(BJ), optB88-vdW and rev-vdW-DF2 are such single points on r²SCAN+rVV10's structures, and not those methods' own minima or saddles. ωB97M-V was run only where r²SCAN+rVV10 gives the slab a gap of over 1.2 eV in all the states concerned.", "search_for_poses": "The bound state is the lowest unreacted one that the searches for reactions met, so only places near the reacting sites were tried.", "search_for_reactions": "The sorts of reaction were chosen by rule, from the molecule's groups and the face's sites. Each was searched with the potential PET-MAD (PET-MAD-S 1.6, learned from r²SCAN without spin), with D3(BJ) added, from many docked starts at a few sites of each kind, by climbing from half-made bonds and by driving them. A second search with a learned potential proposed further paths. DFT followed the likeliest paths of the likeliest sorts, going by their tops and by how firmly their products are held. A product is its own path's, and a lower one may lie at another site. A saddle has a negative curvature in DFT, and was followed down on both sides. No barrier was searched for between the gas, the bound state and a path's own start. A lower path, or another reaction altogether, may exist.", "warnings": "The optimiser's points go through the program's interface for dynamics, which can warn of a trajectory's energy whenever the search jumps to an unrelated structure. A real change of electronic state at a given structure shows against its single point, and is then listed as a doubt.", "states": "All of these are r²SCAN+rVV10's, unless a key names another method. An atom's number is its place in the cell, and a bonded neighbour is any atom within about 1.3 times the sum of the covalent radii, which at a saddle can be a mere contact. Energies count from the surface before the step, with any arriving gas far away. An imaginary wavenumber is from DFT's curvature along a direction that the optimiser's model gave, so its size is a lower limit. Atoms' moments are Hirshfeld's. A slab's gap and edges are those of the whole thin slab at its k-points, surface states and underside included, so they aren't the material's own. Where a molecule has no bound empty level, its LUMO is a state of its box. The dipole is the whole cell's, and is positive where its positive end is on top. Lists of vibrations hold the other atoms still, and so can give a smaller imaginary one. Positions are those of the molecule and the atoms that hold it, with the vacuum along +z."}, "known_errors": ["This method's transition states missed our check against measurements: r²SCAN+rVV10 put 18 of 19, mostly of small molecules on silicon and metals, lower against the gas than experiments do, and was off by 0.38 eV on average (76% of their mean size, or 3.7 decades in a rate at 250 °C), and rev-vdW-DF2 by 0.30 eV (59%). A second check judged r²SCAN+rVV10's mean errors by pass marks that we fixed beforehand. Its measurements are mostly of small molecules, and its desorptions mostly of weakly bound ones, near 200 K. The 55 free-energy barriers to desorption from metals were 22% off, mostly too high, which passes, but is no better than guessing one value for all (rev-vdW-DF2 was 30% off, mostly too low, and misses). Without Au and Ag r²SCAN+rVV10's error is 32%, which would miss. The 31 on bare oxides and graphite were 18% off, which passes (rev-vdW-DF2 was 29% off, and misses). The 20 prefactors of desorption were 1.5 decades off, mostly too high, which only just passes, but is no better than guessing one value for all. The 16 free-energy barriers to a first reaction on metals were 26% off, mostly too low, which misses (rev-vdW-DF2 was 26% off, mostly too low, and misses). The 14 free-energy barriers to a layer's decomposition on metals were 51% off, mostly too high, which misses, and is no better than guessing one value for all (rev-vdW-DF2 was 50% off, and misses). The worst was four times too high, in a perfect layer that left its fragments no free site, and 3 more layers gave no value. The 10 chances that a precursor reacts at a collision were 4.2 decades off, too high in 8, which misses, and is no better than guessing one value for all (rev-vdW-DF2 was 4.0 decades off, too high in 8, and misses). About half of those references are our estimates from the dose that saturates a face, whereas the calculation is for its best site. The 12 chances that H₂ or CH₄ reacts at a collision with a metal were 1.6 decades off, too high in 12, which passes (rev-vdW-DF2 was 1.0 decades off, too high in 10, and passes). The 43 full layers' densities were 27% off, which misses. On metals the outcome was right for 42 of 43 molecules that react on heating, and 18 of 27 that leave whole, which misses. Another 5 of its slowest cases hadn't ended. No rate was checked for a precursor of Mo, Ru or Hf, on a native oxide, or for any precursor on a layer.", "In r²SCAN+rVV10, 39 bound states moved by 0.02 eV on average (1% of the binding), and by 0.2 eV at most. The tops of 34 fastest reactions moved by 0.11 eV (11% of the barrier): four were lower by 0.1 to 0.5 eV, and three were higher, the worst by 0.8 and 1.2 eV. Once a slower reaction's top fell by 0.5 eV, which made it the fastest. Both searches share their potentials and their rules for sites, so they can miss the same path.", "Outside the rates, energies are electronic ones, extrapolated to no smearing, with no zero-point, thermal or entropy terms and no spin–orbit coupling. They hold for this slab and coverage, and the slab's size wasn't varied for this case.", "The face is one ideal slab, without steps, defects or impurities other than any that its description names, and it carries one such molecule in each cell.", "These are calculated steps on ideal slabs, and no forecast of whether or where a film grows, even where the methods agree. A rule that we built on such steps called 22 of 50 published cases of selective deposition rightly (44%), where always saying “no selectivity” gets 25.", "The Si₃N₄ slab isn't in its lowest form. The values here count from the slab as it was prepared, unless they say otherwise."], "doubts": ["This is one patch of 1.2 nm² of one glass, whose sites differ from each other and from other patches'. Its top has tetrahedra that share an edge, which may be unusually reactive.", "Some of these results are doubtful; see the notes after them."], "binding": {"value": {"quantity": "adsorption energy, which is negative where it binds. With its sign turned it's the barrier to desorption, if none lies in the way of adsorption", "eV": {"r²SCAN+rVV10": -0.12, "HSE06-D3(BJ)": -0.13, "optB88-vdW": -0.14, "rev-vdW-DF2": -0.12}, "agreement": "The slab's 4 methods with dispersion agree on the sign, and span 0.02 eV, or 17% of r²SCAN+rVV10's value."}, "held_by": "no bond or hydrogen bond, going by distances", "shortest_distances_Å": {"its H to the face's Mo": 3.03}, "states": {"the surface alone": {"bonded_neighbours_Å": {"H99": "N97 1.01", "Mo106": "C113 2.17, C109 2.19, C111 2.19, C112 2.22, C114 2.22, C110 2.23, N91 2.34, N97 2.34, N103 2.41"}, "bader_charges_e": {"H99": 0.39, "Mo106": 1.08}, "gap_eV": {"r²SCAN+rVV10": 0.72, "HSE06-D3(BJ)": 1.42}, "band_edges_from_the_vacuum_eV": {"r²SCAN+rVV10": {"highest_filled": -2.86, "lowest_empty": -2.14}, "HSE06-D3(BJ)": {"highest_filled": -3.37, "lowest_empty": -1.95}}, "dipole_e_Å": -0.47}, "the free molecule": {"bonded_neighbours_Å": {"H125": "H126 0.74", "H126": "H125 0.74"}, "bader_charges_e": {"H125": 0.0, "H126": 0.0}, "homo_lumo_gap_eV": {"r²SCAN+rVV10": 10.91, "HSE06-D3(BJ)": 11.49}}, "the bound molecule": {"bonded_neighbours_Å": {"H99": "N97 1.02", "Mo106": "C113 2.17, C109 2.20, C111 2.20, C112 2.21, C114 2.22, C110 2.23, N91 2.34, N97 2.35, N103 2.42", "H125": "H126 0.76", "H126": "H125 0.76"}, "bader_charges_e": {"H99": 0.39, "Mo106": 1.09, "H125": -0.07, "H126": 0.03, "sum over the atoms from the gas": -0.04}, "gap_eV": {"r²SCAN+rVV10": 0.86, "HSE06-D3(BJ)": 1.57}, "dipole_e_Å": -0.47}}, "vibrations": {"method": "r²SCAN+rVV10, harmonic, with imaginary wavenumbers written as negative", "moving_atoms": "H2", "zero_point_energy_less_the_reactants_eV": 0.09, "wavenumbers_per_cm": [4084, 612, 512, 263, 233, 133]}, "positions_Å": "N97 1.41 4.91 13.96; H99 2.30 4.79 14.43; Mo106 -0.13 3.96 15.44; H125 3.56 3.54 15.80; H126 2.83 3.61 15.98"}, "reactions": [{"sort": "displacement of the fragment's PhEt", "equation": "Mo(PhEt)* + H₂ → Mo(H₂)* + PhEt, with the co-reactant's H–H bond parted", "reacting_bonds": {"where_the_path's_search_began": "at the grafted Mo", "bonds_to_form": ["Mo106–H126"], "bonds_to_break": ["Mo106–C109", "Mo106–C110", "Mo106–C111", "Mo106–C112", "Mo106–C113", "Mo106–C114"], "pairs_that_the_search_drew_together": ["Mo106–H125"], "bonds_free_to_break_or_stay": ["H125–H126"]}, "outcome": "Two saddles were found on the path. After that the atoms had to be dragged into the product's bonding, and fell out of it when they were let go, so the path's end is no minimum.", "doubts": ["Some of these results are doubtful; see the notes after them."], "values": [{"quantity": "barrier, from the bound molecule to the highest saddle", "eV": {"r²SCAN+rVV10": 1.58, "HSE06-D3(BJ)": 1.66, "optB88-vdW": 1.52, "rev-vdW-DF2": 1.54}, "agreement": "The slab's 4 methods with dispersion span 0.14 eV, or 9% of r²SCAN+rVV10's value."}, {"quantity": "energy of the highest saddle, from the reactants apart", "eV": {"r²SCAN+rVV10": 1.46, "HSE06-D3(BJ)": 1.53, "optB88-vdW": 1.37, "rev-vdW-DF2": 1.42}, "agreement": "The slab's 4 methods with dispersion agree on the sign, and span 0.16 eV, or 11% of r²SCAN+rVV10's value."}, {"quantity": "reaction energy with the by-product in the gas, from the reactants apart", "eV": {"r²SCAN+rVV10": 1.55, "HSE06-D3(BJ)": 1.51, "optB88-vdW": 1.76, "rev-vdW-DF2": 1.8}, "agreement": "The slab's 4 methods with dispersion agree on the sign, and span 0.29 eV, or 19% of r²SCAN+rVV10's value."}], "notes": ["Where two minima follow each other on the path, the saddle between them wasn't located. They can differ in conformation or in bonding.", "HSE06-D3(BJ)'s values are less sure, since the program warned of the surface after the step (dispersion reference change)."], "states": [{"state": "the path's start", "is": "a minimum", "energy_eV": -0.12, "lengths_Å": {"Mo106–H126": 3.03, "Mo106–C109": 2.2, "Mo106–C110": 2.23, "Mo106–C111": 2.2, "Mo106–C112": 2.21, "Mo106–C113": 2.17, "Mo106–C114": 2.22, "Mo106–H125": 3.74, "H125–H126": 0.76}, "bonded_neighbours_Å": {"Mo106": "C113 2.17, C109 2.20, C111 2.20, C112 2.21, C114 2.22, C110 2.23, N91 2.34, N97 2.35, N103 2.42", "C109": "C114 1.43, C110 1.43, C108 1.51, Mo106 2.20", "C110": "H120 1.08, C111 1.42, C109 1.43, Mo106 2.23", "C111": "H121 1.09, C110 1.42, C112 1.43, Mo106 2.20", "C112": "H122 1.09, C111 1.43, C113 1.43, Mo106 2.21", "C113": "H123 1.10, C114 1.43, C112 1.43, Mo106 2.17", "C114": "H124 1.09, C113 1.43, C109 1.43, Mo106 2.22", "H125": "H126 0.76", "H126": "H125 0.76"}, "bader_charges_e": {"Mo106": 1.09, "C109": -0.12, "C110": -0.16, "C111": -0.14, "C112": -0.18, "C113": -0.16, "C114": -0.17, "H125": -0.07, "H126": 0.03, "sum over the atoms from the gas": -0.04}, "gap_eV": {"r²SCAN+rVV10": 0.86, "HSE06-D3(BJ)": 1.57}, "dipole_e_Å": -0.47}, {"state": "saddle 1", "is": "a saddle", "energy_eV": 1.46, "lengths_Å": {"Mo106–H126": 2.1, "Mo106–C109": 2.26, "Mo106–C110": 2.86, "Mo106–C111": 2.85, "Mo106–C112": 2.22, "Mo106–C113": 2.14, "Mo106–C114": 2.17, "Mo106–H125": 2.32, "H125–H126": 0.78}, "angles_deg": {"C109–Mo106–H126": 73, "C110–Mo106–H126": 60, "C111–Mo106–H126": 71, "C112–Mo106–H126": 98, "C113–Mo106–H126": 126, "C114–Mo106–H126": 111, "H125–H126–Mo106": 97}, "imaginary_wavenumber_per_cm": 349, "bonded_neighbours_Å": {"Mo106": "H126 2.10, C113 2.14, C114 2.17, C112 2.22, C109 2.26, N91 2.28, N97 2.39, N103 2.43", "C109": "C114 1.43, C110 1.47, C108 1.51, Mo106 2.26", "C110": "H120 1.09, C111 1.35, C109 1.47", "C111": "H121 1.09, C110 1.35, C112 1.46", "C112": "H122 1.09, C113 1.45, C111 1.46, Mo106 2.22", "C113": "H123 1.10, C114 1.43, C112 1.45, Mo106 2.14", "C114": "H124 1.09, C113 1.43, C109 1.43, Mo106 2.17", "H125": "H126 0.78", "H126": "H125 0.78, Mo106 2.10"}, "bader_charges_e": {"Mo106": 1.11, "C109": -0.14, "C110": -0.07, "C111": -0.06, "C112": -0.2, "C113": -0.2, "C114": -0.17, "H125": -0.07, "H126": -0.01}, "gap_eV": {"r²SCAN+rVV10": 0.71, "HSE06-D3(BJ)": 1.36}, "dipole_e_Å": -0.49}, {"state": "intermediate 1", "is": "a minimum", "energy_eV": 1.11, "lengths_Å": {"Mo106–H126": 1.8, "Mo106–C109": 2.27, "Mo106–C110": 3.1, "Mo106–C111": 3.13, "Mo106–C112": 2.36, "Mo106–C113": 2.18, "Mo106–C114": 2.19, "Mo106–H125": 1.76, "H125–H126": 0.92}}, {"state": "intermediate 2", "is": "a minimum", "energy_eV": 0.59, "lengths_Å": {"Mo106–H126": 1.71, "Mo106–C109": 2.33, "Mo106–C110": 3.2, "Mo106–C111": 3.19, "Mo106–C112": 2.3, "Mo106–C113": 2.14, "Mo106–C114": 2.17, "Mo106–H125": 1.73, "H125–H126": 2.63}}, {"state": "saddle 2", "is": "a saddle", "energy_eV": 1.39, "lengths_Å": {"Mo106–H126": 1.71, "Mo106–C109": 2.26, "Mo106–C110": 3.13, "Mo106–C111": 3.41, "Mo106–C112": 2.98, "Mo106–C113": 2.52, "Mo106–C114": 2.15, "Mo106–H125": 1.69, "H125–H126": 1.73}, "angles_deg": {"C109–Mo106–H126": 85, "C110–Mo106–H126": 85, "C111–Mo106–H126": 99, "C112–Mo106–H126": 123, "C113–Mo106–H126": 143, "C114–Mo106–H126": 123, "H125–H126–Mo106": 59}, "imaginary_wavenumber_per_cm": 66, "bonded_neighbours_Å": {"Mo106": "H125 1.69, H126 1.71, C114 2.15, C109 2.26, C113 2.52, N103 2.26, N97 2.34, N91 2.41", "C109": "C110 1.46, C114 1.48, C108 1.52, Mo106 2.26", "C110": "H120 1.09, C111 1.35, C109 1.46", "C111": "H121 1.08, C110 1.35, C112 1.44", "C112": "H122 1.09, C113 1.38, C111 1.44", "C113": "H123 1.09, C112 1.38, C114 1.43, Mo106 2.52", "C114": "H124 1.10, C113 1.43, C109 1.48, Mo106 2.15", "H125": "Mo106 1.69", "H126": "Mo106 1.71"}, "bader_charges_e": {"Mo106": 1.25, "C109": -0.12, "C110": -0.02, "C111": -0.01, "C112": -0.07, "C113": -0.12, "C114": -0.2, "H125": -0.32, "H126": -0.34}, "gap_eV": {"r²SCAN+rVV10": 1.08, "HSE06-D3(BJ)": 1.76}, "dipole_e_Å": -0.38}, {"state": "intermediate 3", "is": "a minimum", "energy_eV": 0.62, "lengths_Å": {"Mo106–H126": 1.72, "Mo106–C109": 2.26, "Mo106–C110": 3.1, "Mo106–C111": 3.24, "Mo106–C112": 2.71, "Mo106–C113": 2.47, "Mo106–C114": 2.2, "Mo106–H125": 1.68, "H125–H126": 1.66}, "other_bonds_since_the_reactants": "Si71–Mo106 and Si71–H126 formed"}, {"state": "the path's end", "is": "no minimum, but the point to which the atoms were dragged", "energy_eV": 1.2, "lengths_Å": {"Mo106–H126": 1.69, "Mo106–C109": 3.02, "Mo106–C110": 3.62, "Mo106–C111": 3.93, "Mo106–C112": 3.71, "Mo106–C113": 3.16, "Mo106–C114": 2.73, "Mo106–H125": 1.71, "H125–H126": 1.76}, "other_bonds_since_the_reactants": "Si71–Mo106 and Si71–H126 formed"}, {"state": "the surface after the step", "is": "a minimum", "lengths_Å": {"Mo106–H126": 1.72, "Mo106–H125": 1.72, "H125–H126": 1.78}, "bonded_neighbours_Å": {"Mo106": "H126 1.72, H125 1.72, N103 2.15, N97 2.31, N91 2.31, Si71 2.37", "H125": "Mo106 1.72", "H126": "Mo106 1.72"}, "bader_charges_e": {"Mo106": 0.88, "H125": -0.39, "H126": -0.34}, "moments_muB": {"cell": 2.0, "Mo106": 1.83}, "gap_eV": {"r²SCAN+rVV10": 1.75, "HSE06-D3(BJ)": 2.52}, "band_edges_from_the_vacuum_eV": {"r²SCAN+rVV10": {"highest_filled": -3.64, "lowest_empty": -1.89}, "HSE06-D3(BJ)": {"highest_filled": -4.2, "lowest_empty": -1.68}}, "dipole_e_Å": 0.12, "other_bonds_since_the_reactants": "Si71–Mo106 formed"}, {"state": "the leaving gas", "is": "a molecule of C₈H₁₀", "bonded_neighbours_Å": {"C109": "C114 1.39, C110 1.39, C108 1.50", "C110": "H120 1.09, C111 1.39, C109 1.39", "C111": "H121 1.08, C110 1.39, C112 1.39", "C112": "H122 1.08, C113 1.39, C111 1.39", "C113": "H123 1.08, C114 1.39, C112 1.39", "C114": "H124 1.09, C113 1.39, C109 1.39"}, "bader_charges_e": {"C109": -0.01, "C110": -0.03, "C111": -0.01, "C112": -0.01, "C113": -0.01, "C114": -0.03}, "homo_lumo_gap_eV": {"r²SCAN+rVV10": 5.24, "HSE06-D3(BJ)": 5.97}}], "vibrations_at_its_top": {"method": "r²SCAN+rVV10, harmonic, with imaginary wavenumbers written as negative", "moving_atoms": "C8H12Mo", "zero_point_energy_less_the_reactants_eV": 0.07, "wavenumbers_per_cm": [3700, 3138, 3114, 3093, 3083, 3018, 3010, 3006, 2997, 2969, 2949, 1591, 1493, 1483, 1463, 1431, 1404, 1391, 1385, 1354, 1327, 1291, 1245, 1189, 1140, 1086, 1077, 1065, 1003, 978, 955, 926, 917, 875, 822, 806, 798, 776, 728, 718, 653, 607, 596, 533, 529, 489, 469, 438, 384, 349, 306, 270, 222, 203, 190, 167, 124, 99, 97, 64, 41, 37, -359]}, "positions_Å": {"saddle 1": "Mo106 -0.16 3.90 15.45; C107 0.49 1.41 18.52; C108 -0.87 1.99 18.18; C109 -0.85 3.35 17.53; C110 -0.19 4.45 18.26; C111 -0.12 5.68 17.68; C112 -0.73 5.84 16.35; C113 -1.88 5.01 16.06; C114 -1.94 3.73 16.68; H115 0.40 0.45 19.03; H116 1.10 1.26 17.62; H117 1.05 2.08 19.18; H118 -1.47 2.04 19.10; H119 -1.41 1.30 17.51; H120 0.28 4.27 19.22; H121 0.39 6.50 18.16; H122 -0.69 6.83 15.89; H123 -2.70 5.36 15.41; H124 -2.78 3.05 16.51; H125 1.98 4.14 16.31; H126 1.56 3.55 16.59", "the surface after the step": "Si71 1.22 1.44 13.42; N91 -1.59 3.02 13.99; N97 1.32 4.76 14.03; N103 0.12 0.79 14.90; Mo106 0.44 2.91 15.10; H125 1.55 3.26 16.37; H126 2.00 2.20 15.01"}, "notes_on_the_results": {"doubts": ["The total spin changes between intermediate 3 and the path's end. The crossing between the spin states wasn't calculated, and may lie higher or slow the step.", "The single point of the path's end, whose energy is the one used, lies 0.17 eV below the run that made its structure, so the two are probably in different electronic states."]}}], "other_sorts_that_were_searched": [{"sort": "transfer of its hydrogen to the fragment's PhEt", "equation": "Mo(PhEt)* + H₂ → MoH(PhEt·H)*", "outcome": "In DFT its product fell back, with no barrier."}], "rates": {"about": "Rates are by transition-state theory, from each named method's energies on r²SCAN+rVV10's structures, with a value for each temperature. The spread is the range of the methods' logarithms. rev-vdW-DF2 and optB88-vdW are close kin, so their agreement shows little. Gases are ideal, with their translation, rigid rotation, symmetry number and spin. Calculated vibrations are r²SCAN+rVV10's harmonic ones, of the whole molecule and of the surface's light atoms that it engages. A small imaginary one counts as real, and any under 50 cm⁻¹ is raised to that. Every site is taken to cover 0.2 nm², to match the calculated one, to ignore its neighbours and to trap each molecule that strikes it while it's empty. Desorption follows from that by detailed balance. “At once” marks a constant over kT/h, about 10¹³ s⁻¹, where this theory fails and no spread is given. A reaction's rate is how fast an unreacted site is converted for good, if that were its only reaction. A product can fall back until its by-product leaves, or until a further step uses it up, which is assumed to take a second. Only the time that a site spends unreacted is counted, so a rate can exceed that step's. The rate includes the wait for a molecule, so it can't exceed the collisions, and methods that all reach that limit may still differ on the barrier. Tunnelling, other conformers and a weakly bound molecule's free gliding are left out, so the spread isn't the whole error. These are single steps on an ideal face, and not rates of growth.", "celsius": [150, 250, 350, 450], "gas_pressure_Pa": 10, "log10_collisions_with_a_site_per_second": [5.3, 5.2, 5.2, 5.1], "the_whole_molecule": {"vibrations": "calculated", "entropy_of_adsorption_J_per_mol_K_at_250_C_and_1_bar": -96, "desorption": {"log10_rate_constant_per_second": {"r²SCAN+rVV10": ["at once", "at once", "at once", "at once"], "rev-vdW-DF2": ["at once", "at once", "at once", "at once"], "optB88-vdW": ["at once", "at once", "at once", "at once"], "HSE06-D3(BJ)": ["at once", "at once", "at once", "at once"]}}, "log10_share_of_sites_taken_if_it_did_not_react": {"r²SCAN+rVV10": [-8.4, -8.5, -8.6, -8.6], "rev-vdW-DF2": [-8.4, -8.5, -8.6, -8.6], "optB88-vdW": [-8.1, -8.3, -8.4, -8.5], "HSE06-D3(BJ)": [-8.2, -8.4, -8.5, -8.5], "spread": [0.3, 0.2, 0.2, 0.1]}}, "reactions": [{"equation": "Mo(PhEt)* + H₂ → Mo(H₂)* + PhEt, with the co-reactant's H–H bond parted", "vibrations": "calculated", "over_its_transition_state_from_the_bound_molecule": {"log10_prefactor_per_second_at_250_C": 12.5, "arrhenius_activation_energy_eV_at_250_C": {"r²SCAN+rVV10": 1.55, "rev-vdW-DF2": 1.51, "optB88-vdW": 1.49, "HSE06-D3(BJ)": 1.64}, "log10_rate_constant_per_second": {"r²SCAN+rVV10": [-6.1, -2.5, -0.1, 1.6], "rev-vdW-DF2": [-5.6, -2.1, 0.2, 1.9], "optB88-vdW": [-5.3, -1.9, 0.4, 2.1], "HSE06-D3(BJ)": [-7.1, -3.3, -0.8, 1.0], "spread": [1.8, 1.4, 1.2, 1.1]}}, "log10_chance_that_a_colliding_molecule_reacts_before_it_leaves": {"r²SCAN+rVV10": [-19.7, -16.2, -13.9, -12.1], "rev-vdW-DF2": [-19.2, -15.9, -13.5, -11.9], "optB88-vdW": [-18.7, -15.4, -13.2, -11.5], "HSE06-D3(BJ)": [-20.6, -16.9, -14.5, -12.6], "spread": [1.9, 1.5, 1.3, 1.1]}, "log10_rate_per_site_per_second": {"r²SCAN+rVV10": [-14.4, -11.0, -8.7, -7.0], "rev-vdW-DF2": [-14.0, -10.6, -8.4, -6.7], "optB88-vdW": [-13.4, -10.2, -8.0, -6.4], "HSE06-D3(BJ)": [-15.3, -11.7, -9.3, -7.5], "spread": [1.9, 1.5, 1.3, 1.1]}}]}, "notes_on_the_results": {"doubts": ["The fragment is taken as given, and may form too slowly, or last too briefly, to matter.", "D3's coefficients for Mo switch near these structures, by a step of about 0.10 eV for each such atom, so HSE06-D3(BJ)'s values are less sure."]}, "run_times": ["r²SCAN+rVV10 relaxation, with the learned potential PET-MAD choosing the steps, 11 runs (108 to 126 atoms): 54 to 304 s each on 16 vCPUs (AMD EPYC).", "r²SCAN+rVV10 single point, with a search for lower electronic states, 36 runs (108 to 126 atoms): 66 to 331 s each on 16 vCPUs (AMD EPYC, Intel Xeon).", "r²SCAN+rVV10 relaxation of a molecule in the DFT code, with the learned potential PET-MAD choosing the steps, 3 runs (2 to 18 atoms): 15 to 27 s each on 8 vCPUs (AMD EPYC).", "r²SCAN+rVV10 single point of a molecule in the DFT code, with a search for lower electronic states, 3 runs (2 to 18 atoms): 15 to 42 s each on 8 vCPUs (AMD EPYC).", "search for the step's paths with the learned potential PET-MAD and D3(BJ), 2 runs (126 atoms): 4,819 to 8,402 s each on 32 vCPUs (AMD EPYC, Intel Xeon).", "first guesses at the step's saddles with the learned potential PET-MAD and D3(BJ), 2 runs (126 atoms): 321 to 524 s each on 16 vCPUs (AMD EPYC, Intel Xeon).", "searches for saddles and their ends with a learned potential, and not DFT, 6 runs (126 atoms): 6 to 293 s each on one shared H100.", "turning groups about their bonds, with no energies, 2 runs: 3 s each on 4 vCPUs (AMD EPYC).", "checks of the proposed structures with the learned potential PET-MAD and D3(BJ), 2 runs (126 atoms): 546 to 711 s each on 8 vCPUs (AMD EPYC, Intel Xeon).", "r²SCAN+rVV10 search for saddles and their ends in the DFT code, with the learned potential PET-MAD choosing the steps, 5 runs (126 atoms): 2,547 to 6,453 s each on 32 vCPUs (AMD EPYC).", "r²SCAN+rVV10 search for saddles and their ends in the DFT code, with the learned potential PET-MAD choosing the steps, 2 runs (126 atoms): 496 to 1,144 s each on 16 vCPUs (AMD EPYC).", "anneals by molecular dynamics, and relaxations with a learned potential, and not DFT, 2 runs (108 atoms): 26 to 45 s each on one shared H100.", "rev-vdW-DF2 single point of a molecule in the DFT code, with a search for lower electronic states, 3 runs (2 to 18 atoms): 9 to 35 s each on 8 vCPUs (AMD EPYC, Intel Xeon).", "optB88-vdW single point of a molecule in the DFT code, with a search for lower electronic states, 3 runs (2 to 18 atoms): 10 to 33 s each on 8 vCPUs (AMD EPYC, Intel Xeon).", "HSE06-D3(BJ) single point of a molecule in the DFT code, with a search for lower electronic states, 3 runs (2 to 18 atoms): 16 to 47 s each on 8 vCPUs (AMD EPYC, Intel Xeon).", "rev-vdW-DF2 single point, with a search for lower electronic states, 2 runs (124 atoms): 32 to 33 s each on 16 vCPUs (AMD EPYC).", "optB88-vdW single point, with a search for lower electronic states, 2 runs (124 atoms): 36 to 39 s each on 16 vCPUs (AMD EPYC).", "HSE06-D3(BJ) single point, with a search for lower electronic states, 2 runs (124 atoms): 180 to 469 s each on 16 vCPUs (AMD EPYC, Intel Xeon).", "rev-vdW-DF2 single points on 4 structures in the DFT code, with a search for lower electronic states, 2 runs (126 atoms): 184 to 442 s each on 16 vCPUs (AMD EPYC).", "optB88-vdW single points on 4 structures in the DFT code, with a search for lower electronic states, 2 runs (126 atoms): 167 to 254 s each on 16 vCPUs (AMD EPYC).", "HSE06-D3(BJ) single points on 4 structures in the DFT code, with a search for lower electronic states, 2 runs (126 atoms): 822 to 1,043 s each on 16 vCPUs (AMD EPYC).", "r²SCAN+rVV10 force constants by finite differences in the DFT code, 11 runs (108 to 126 atoms): 92 to 613 s each on 16 vCPUs (AMD EPYC, Intel Xeon).", "r²SCAN+rVV10 force constants by finite differences in the DFT code, 2 runs (2 to 18 atoms): 29 to 693 s each on 8 vCPUs (AMD EPYC)."]}